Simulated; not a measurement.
{"property": "XPS core-level shifts at a defect", "host": "wurtzite AlN", "formula": "AlN", "space_group": "P6_3mc", "defect": "P on a site of Al", "symbol": "P_Al(-2)", "charge": -2, "series": ["Core-level shifts of P in wurtzite AlN", "Core-level shifts of the host's atoms around a guest on a site of Al in wurtzite AlN"], "method": "Every value is calculated by DFT, and not measured, in the plane-wave PAW program VASP 6.6.1. The cell has 160 sites, on a lattice from r²SCAN in our DFT code, with one mean-value k-point, a cutoff of 410 eV and the PAW files Al_GW, N and P_GW. The start is the lowest state of this charge in an earlier search of many sites, shapes and spins, in r²SCAN and HSE06. Its relaxation is in the meta-GGA r²SCAN, as a closed shell. That state's bonds, charges and core levels are used to choose at most three atoms, within 5.5 Å of the defect. On that structure, r²SCAN, the screened hybrid HSE06 and the GGA PBEsol give each one's binding energy as the difference of two total energies (ΔSCF), without and with a whole core hole. Its electron leaves the cell, the valence electrons relax, and the atoms and the other core electrons are held. The hole has no spin, and there is no spin–orbit coupling. Such an energy holds a constant of the PAW file, so only its shift is given, from a reference in the same supercell. Our own code aligns each cell with the perfect one by its far atoms' core levels, and takes out the potential of a charged defect's images, as Kumagai and Oba's point charges (Phys. Rev. B 89, 195205) in the crystal's calculated static permittivity. Bader charges are from critic2, with the smooth valence density summed in the whole density's basins, so they can differ from all-electron ones. The warm-ups start from neutral atoms' density, which in a charged cell draws a harmless warning from VASP's mixer (BRMIX).", "definitions": "A positive shift is to a higher binding energy. It's that between two peaks of one sample, with one Fermi level, in the limit of few defects. A defect that moves the Fermi level also moves all the peaks together, which isn't counted. A charged defect's own potential is counted, with no screening by free carriers or by a nearby defect of the other sign. The initial-state part is from the Kohn–Sham core level in the ground state, and the screening part is the rest, which is negative where the electrons screen the hole better than at the reference. The final state is the one that an SCF with a closed shell reached, and there are no satellites, widths or intensities. Few atoms lie beside a dilute defect, so a shift doesn't show that its peak could be seen. A small v is a vacancy.", "lab_check": "This method missed its lab check, whose mark was a mean miss of 25%. On 36 shifts of a host's atom with one or two known bonds changed, r²SCAN's mean miss was 0.63 eV, or 56% of the measured shifts' mean size (59% in HSE06 and 52% in PBEsol). Of the 34 that were measured at 0.3 eV or more, it gave 33 the right sign and 1 almost no shift, but it gave the smaller shift of Si–H in silicon the wrong sign. All are lines of O, C, Si, Ge or As, so no metal's line was checked, and none was measured at a lone defect in a bulk crystal. They are of the same bond at a surface, at an interface or in a film, where its strain, screening and charge differ. Our shift was too large in 13 of the 14 where our defect was charged (mostly O–H), and too small in 15 of the 22 where it was neutral. On 6 shifts between two forms of a guest, mostly in heavily doped or implanted samples, r²SCAN's mean miss was 2.55 eV (89%), with every sign right. Most of that miss is from two shifts in SiO₂ between forms of opposite charge, which it made about 2.5 times too large.", "known_error": "In our tests in r²SCAN, a cell about twice as large moved 35 shifts at 16 charged defects by a mean 0.02 eV (1.5% of their mean size) and at most 0.08, and 12 shifts at 6 neutral ones by a mean 0.04 eV (6%) and at most 0.15, at a deep defect in silicon. A cutoff of 600 eV with harder PAW files for the light elements moved 20 shifts by a mean 0.01 eV (0.7%). Like atoms' core levels in the perfect cells differ by up to 0.04 eV, and mostly by under 0.01, so a shift of under 0.1 eV means little. Searching 47 defects again, with three times the random moves, found a state that was over 0.1 eV lower at 5 of their 154 stable charges (3%), all in oxides.", "notes": ["In our tests on a few gas molecules, the frozen core of this PAW file for P made P 2p shifts about 8% larger than all-electron ΔSCF's in PySCF.", "In our tests on a few gas molecules, the frozen core of this PAW file for Al put two Al 2p shifts a mean 0.15 eV (12%) off all-electron ΔSCF's in PySCF."], "lines": [{"line": "P 2p", "atom": "P1", "which": "the defect's own P", "neighbours_in_r²SCAN": "2 N at 1.84 to 1.85 Å and 2 Al at 2.54 Å", "Bader_charge_in_r²SCAN_e": 0.45, "against": "the line of P_Al(+2) in the same crystal", "shift_eV": {"r²SCAN": -6.67, "HSE06": -6.65, "PBEsol": -6.22}, "agreement_between_methods": "The three methods agree on the sign. They span 0.45 eV, or 7% of their mean size.", "parts_in_r²SCAN_eV": {"initial_state": -6.28, "screening": -0.39}, "alignment_and_images_included_in_r²SCAN_eV": -1.6, "reference_sites_in_r²SCAN": [{"neighbours": "4 N at 1.69 to 1.70 Å", "Bader_charge_e": 3.3}]}, {"line": "N 1s", "atom": "N3", "which": "the N whose bonds the defect changes most, or one of several such, which is on or near a site of its own, 1.8 Å from the nearest part of the defect", "neighbours_in_r²SCAN": "1 P at 1.85 Å and 3 Al at 1.85 to 1.90 Å", "Bader_charge_in_r²SCAN_e": -2.24, "against": "the line of N in the perfect crystal", "shift_eV": {"r²SCAN": -0.72, "HSE06": -0.72, "PBEsol": -0.7}, "agreement_between_methods": "The three methods agree on the sign. They span 0.02 eV, or 3% of their mean size.", "parts_in_r²SCAN_eV": {"initial_state": -0.39, "screening": -0.33}, "alignment_and_images_included_in_r²SCAN_eV": -0.75, "reference_sites_in_r²SCAN": [{"neighbours": "4 Al at 1.89 to 1.90 Å", "Bader_charge_e": -2.4}]}, {"line": "Al 2p", "atom": "Al20", "which": "the Al whose bonds the defect changes most, or one of several such, which is on or near a site of its own, 4.6 Å from the nearest part of the defect", "neighbours_in_r²SCAN": "5 N at 1.93 to 2.07 Å", "Bader_charge_in_r²SCAN_e": 2.42, "against": "the line of Al in the perfect crystal", "shift_eV": {"r²SCAN": -0.96, "HSE06": -0.97, "PBEsol": -0.95}, "agreement_between_methods": "The three methods agree on the sign. They span 0.02 eV, or 2% of their mean size.", "parts_in_r²SCAN_eV": {"initial_state": -0.84, "screening": -0.12}, "alignment_and_images_included_in_r²SCAN_eV": -0.68, "reference_sites_in_r²SCAN": [{"neighbours": "4 N at 1.89 to 1.90 Å", "Bader_charge_e": 2.4}]}], "structure_in_r²SCAN": {"shape": "One P lies 0.59 Å from a 4-fold site of Al, with 2 N at 1.84 to 1.85 Å and 2 Al at 2.54 Å. Of the host's other atoms, these have drawn together: Al–N from 3.08 to 2.01 Å.", "largest_force_eV_per_Å": 0.03, "triplet_above_the_closed_shell_at_this_structure_and_k_point_eV": 2.09, "nearest_and_most_shifted_atoms": {"columns": "atom, x, y and z (Å from the defect's middle), Bader charge (e), and initial-state shift (eV; Al 2p, N 1s and P 2p) from its own site in the perfect crystal, or for one of the defect's own atoms from its reference", "rows": ["P1 0.000 0.000 0.000 +0.45 -6.28", "N2 0.457 1.546 -0.897 -2.24 -0.41", "N3 -1.096 -1.192 -0.888 -2.24 -0.39", "Al4 -2.530 -0.223 -0.111 +2.40 -0.81", "Al5 -1.093 2.293 -0.109 +2.40 -0.80", "N6 0.489 -0.300 2.575 -2.35 -2.16", "N7 2.347 -1.374 -0.918 -2.31 -2.62", "Al8 0.455 1.514 2.456 +2.39 -1.00", "Al9 -1.096 -1.181 2.456 +2.39 -1.01", "Al10 2.020 2.331 -0.174 +2.40 -0.55", "Al11 -1.014 -2.946 -0.179 +2.40 -0.53", "Al12 0.494 1.480 -2.748 +2.40 -0.79", "Al13 -1.039 -1.192 -2.741 +2.40 -0.80", "N14 -2.677 1.532 -0.787 -2.41 -0.94", "N15 -1.081 2.424 1.800 -2.40 -0.80", "N16 -2.645 -0.300 1.796 -2.40 -0.81", "Al17 2.083 -1.219 -2.670 +2.39 -1.36", "Al18 3.597 -0.341 -0.177 +2.40 -1.31", "Al19 2.080 -2.973 -0.179 +2.40 -1.30", "Al20 0.492 -0.303 4.586 +2.42 -0.84", "N21 0.479 1.626 4.359 -2.40 -1.21", "N22 -1.180 -1.256 4.357 -2.40 -1.22", "N23 2.153 -1.261 4.329 -2.40 -1.26"]}, "references": {"P_Al(+2)": "One P lies on a 4-fold site of Al, with 4 N at 1.69 to 1.70 Å."}, "primitive_cell_Å": ["3.1071 0.0000 0.0000", "-1.5536 2.6908 0.0000", "0.0000 0.0000 4.9789"], "supercell_matrix": [[-4, 0, 0], [1, -2, 2], [2, 5, 0]], "nearest_image_Å": 12.4}, "run_times": ["r²SCAN relaxation in VASP, with core levels and a triplet's single point, 2 runs (160 atoms): 303 to 745 s each on 16 vCPUs (AMD EPYC).", "r²SCAN relaxation of the perfect cell in VASP, with core levels (160 atoms): 205 s on 16 vCPUs (AMD EPYC).", "r²SCAN single point in VASP, and its Bader charges in critic2, 3 runs (160 atoms): 185 to 366 s each on 16 vCPUs (AMD EPYC).", "r²SCAN single points without a core hole and with each, in VASP, from a semilocal warm-up, 4 runs (160 atoms): 252 to 908 s each on 16 vCPUs (AMD EPYC, Intel Xeon).", "HSE06 single point without a core hole, in VASP, from a semilocal warm-up, 3 runs (160 atoms): 421 to 627 s each on 16 vCPUs (AMD EPYC, Intel Xeon).", "HSE06 single point with a core hole, in VASP, from a semilocal warm-up, 6 runs (160 atoms): 383 to 739 s each on 16 vCPUs (AMD EPYC, Intel Xeon).", "PBEsol single points without a core hole and with each, in VASP, from a semilocal warm-up, 4 runs (160 atoms): 89 to 293 s each on 16 vCPUs (AMD EPYC, Intel Xeon).", "PBEsol single point without a core hole, in VASP, from a semilocal warm-up (160 atoms): 59 s on 16 vCPUs (Intel Xeon)."]}